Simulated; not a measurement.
{"formula": "Na2Sc2UTe6", "space_group": "C2/m", "property": "Bader charges", "method": {"name": "r²SCAN+rVV10, with Bader's analysis of the density", "program": "our DFT code", "known_error": "In our tests on over 100 crystals, our DFT code's and VASP's mean charges of an element differed by 0.01 e in the median, and by about 0.3 e at most, in perchlorates, where our DFT code's match a calculation with all the electrons."}, "notes": ["A Bader charge is not an oxidation state: in a salt it's usually smaller, and in an alloy it also counts how the atoms share the space.", "Our own script averages the atoms' charges, and gives any maximum of the density on a bond between two like atoms of a non-metal or metalloid to those atoms.", "The remaining notes are on the crystal's structure and ground state.", "A partly filled 5f shell has several states in r²SCAN, and a calculation can end in one that is up to 0.1 eV per atom above the lowest, with another gap and another ranking of the magnetic orders.", "The ground state's moments on uranium are the spins alone, without the orbital moments that spin–orbit coupling brings. The real moments on uranium, and their order, may be quite different, or they may vanish.", "Spin–orbit coupling, which is left out, splits the 5f bands of uranium, and may change the band gap markedly.", "With moments on an open 5f shell, the gap in r²SCAN+rVV10 was typically one to two thirds of HSE06's in our tests, both without spin–orbit coupling, which may narrow them.", "r²SCAN+rVV10 can choose the wrong magnetic order, or give one to a crystal that really has none."], "caution": "The crystal's structure or ground state is in some doubt; see the notes after the results.", "structure": {"cell": {"a": 7.336, "b": 12.816, "c": 7.793, "beta": 108.09}, "sites": [["Na", "4g", 0, 0.1612, 0], ["Sc", "4h", 0, 0.3318, 0.5], ["U", "2c", 0, 0, 0.5], ["Te", "4i", 0.2734, 0, 0.2725], ["Te", "8j", 0.248, 0.1715, 0.729]], "relaxed_in": "r²SCAN+rVV10", "starting_structure": "a calculated one from the Alexandria database"}, "values": {"mean_charges_e": {"Na": 0.85, "Sc": 1.71, "U": 1.79, "Te": -1.15}, "mean_basin_volumes_Å3": {"Na": 10.0, "Sc": 11.9, "U": 22.4, "Te": 46.8}}, "ground_state": {"method": "r²SCAN+rVV10", "program": "our DFT code", "energy_above_hull_meV_per_atom": null, "magnetic_order": "antiferromagnetic"}, "notes_on_the_results": {"notes": ["The remaining notes are on the crystal's structure and ground state.", "An order of the f orbitals strains the crystal by up to 0.4%, which is averaged out in the structure that is given.", "The f electrons can settle in several states here, and a plain start needn't reach the lowest. So after a first relaxation and search of the magnetic orders, our DFT code searched for it, on coarse settings and with no symmetry imposed. The r²SCAN+rVV10 structure and order were then found again, starting from that search's orbitals, which may have less symmetry than the structure that is given. A lower state may still exist, as in a larger cell. The crystal isn't compared with competing phases, since their orbitals weren't searched in that way. The ground state wasn't run with spin–orbit coupling, since such a run can't be started from chosen orbitals here."]}, "run_times": {"this_property": ["Our DFT code, r²SCAN+rVV10 single point with Bader charges (22 atoms, 75 k-points, spin-polarised): 10 min on 16 vCPUs (Intel Xeon)."]}}